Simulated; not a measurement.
{"formula": "TlRh(SO4)2", "space_group": "C2/m", "property": "refractive index and optical absorption", "method": {"name": "r²SCAN by independent particles, moved to HSE06's gap, without excitons, local fields, phonons or spin–orbit coupling", "program": "dft", "known_error": "In our tests on 54 crystals with direct gaps over 1.2 eV, it missed the refractive index measured below the gap by 3% on average, while Abbe numbers were about a quarter too high, and absorption near the edge was often only half the measured."}, "notes": ["If p, d or f levels of Tl form a band edge, spin–orbit coupling mixes them, which can brighten a weak or forbidden transition, though not one that parity forbids, and can shrink the spread between polarisations.", "If this gap lies between the filled and the empty d levels of Rh, excitations within that shell can absorb light far below it.", "The onsets share the error of HSE06's gap. In our tests on 13 compounds of Ru, Rh or Os without moments, to which it gave under 2.3 eV, HSE06's gap was always wider than the measured one, by 0.35 eV on average.", "Coordinates of k are in the reciprocal axes of the conventional cell.", "The remaining notes are on the crystal's structure and ground state.", "In our tests on compounds of Rh, Ir, Pd, Pt or Au with oxygen or a halogen, the gap in r²SCAN was typically 30 to 50% narrower than HSE06's, which may itself be too wide."], "caution": "Some of these results are doubtful; see the notes after them.", "values": {"refractive_index_at_long_wavelengths": 1.84, "electronic_permittivity": 3.4, "refractive_index_at_589_nm": 1.89, "refractive_index_at_589_nm_by_polarisation": {"at 34° from a": 1.86, "at 26° from c": 1.9, "along b": 1.9}, "birefringence_at_long_wavelengths": 0.037, "birefringence_at_589_nm": 0.043, "abbe_number": 28, "onset_of_direct_absorption_at_1_per_μm_eV": 3.81, "onset_above_band_gap_eV": 0.51, "onset_of_direct_absorption_at_10_per_μm_eV": 5.02, "direct_absorption_at_589_nm_per_μm": 0, "efficiency_of_an_ideal_solar_cell_0.5_μm_thick_by_direct_absorption_percent": 0.6}, "structure": {"cell": {"a": 7.998, "b": 5.195, "c": 8.225, "beta": 97.64}, "sites": [["Tl", "2a", 0, 0, 0], ["Rh", "2c", 0, 0, 0.5], ["S", "4i", 0.3823, 0, 0.6875], ["O", "4i", 0.2548, 0, 0.5397], ["O", "4i", 0.3184, 0, 0.8441], ["O", "8j", 0.0071, 0.2667, 0.3196]], "relaxed_in": "r²SCAN", "starting_structure": "a calculated one from the Alexandria database"}, "ground_state": {"method": "r²SCAN", "program": "dft", "energy_above_hull_meV_per_atom": 0, "magnetic_order": "none"}, "notes_on_the_results": {"notes": ["Every transition is moved up by 1.56 eV, which makes the least direct gap 3.37 eV, as in HSE06. The band gap in HSE06 is 3.30 eV, and without phonons nothing is absorbed between the two.", "The transition across r²SCAN's least direct gap, at a point near k = (0.29, 0.5, 0.1), is weak: its Kane energy 2|p|²/m is 0.01 eV, as a mean over polarisations. No transition at that point up to 3.0 eV higher has a mean Kane energy of 1 eV.", "Direct absorption that is under 1 per μm, but can still matter in a thick piece, begins at the least direct gap of 3.37 eV.", "Some polarisation reaches 1 per μm at 3.38 eV, but from 3.47 to 3.79 eV none does, and only at 3.94 eV do they all. The first polarisation lies at 30° from c and the last at 27° from c, 57° apart. In between, the strongest absorption falls back to 0.33 per μm, at 3.76 eV.", "Up to 10 eV, the mean ε₂, smoothed by 0.1 eV, has peaks of 0.60 at 4.5 eV, 3.1 at 5.9 eV, 3.4 at 8.1 eV and 3.4 at 9.9 eV.", "A weaker band lies below the main absorption, and the onset at 1 per μm may be either's."]}, "run_times": {"this_property": ["HSE06 single point with band energies (12 atoms, 64 k-points, bands at 6 k-points): 39 s on 16 vCPUs (Intel Xeon).", "r²SCAN single point with independent-particle optics (12 atoms, 108 k-points, 87 bands, k·p interpolation between the k-points): 43 s on 4 vCPUs (Intel Xeon).", "r²SCAN single point with independent-particle optics (12 atoms, 108 k-points, 1 k-point for the optics, 23 empty bands): 17 s on 4 vCPUs (Intel Xeon).", "Together these used 14 vCPU-minutes."]}}